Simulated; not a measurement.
{"formula": "Nd(SO4)(OH)", "space_group": "P2_1/c", "property": "point defect", "of": {"defect": "Zr on Nd's site"}, "method": {"name": "r²SCAN supercell at one k-point, searched from several starting structures in PBEsol, corrected for its size, and set against HSE06's band edges", "program": "VASP 6.6.1, with our DFT code for the band edges and the permittivity, and pydefect 0.10.1 for the correction"}, "notes": ["Charges from +1 to −1 were calculated, in a supercell of 128 atoms whose images lie 9.6 Å apart. There, at one mean-value k-point, away from Γ, VASP relaxed eleven defect structures with PBEsol, and then, with r²SCAN, the best at each charge that the defect held. A relaxation stops, often at its first step in the second functional, once it is predicted to gain under 4 meV more in the first or 8 meV in the second, and that gain is counted. One that runs out of steps may have up to 50 meV left. The size correction (after Kumagai and Oba) uses a static permittivity of 7.7 to 10.5 by axis.", "Aligned by the mean electrostatic potential, HSE06's valence-band top lies 0.83 eV below r²SCAN's, and its conduction-band bottom 0.35 eV above r²SCAN's, whose gap is 6.21 eV with the supercell's settings. The 4f electrons of Nd are held in the core, so any band edge, level or trapping that they would bring is left out. Unless it is said below, a deep level stays put while those edges move, so its depth changes by that edge's shift.", "Where Zr has a partly filled d or f shell, its levels are less sure, since r²SCAN misplaces such a shell.", "The remaining notes are on the crystal's structure and ground state.", "Nd is calculated as trivalent, with its 4f electrons held in the core, so their moment and levels are left out. Its PAW file is pslibrary's, regenerated with an added f projector that was set by agreement with VASP.", "The gap in r²SCAN is usually too narrow, but the 4f levels that are left out, above all Pr's and Tb's, can really lie inside a wide gap, and make the real one narrower still."], "caution": "Some of these results are doubtful; see the notes after them.", "structure": {"cell": {"a": 4.491, "b": 12.491, "c": 7.043, "beta": 111.34}, "sites": [["Nd", "4e", 0.1642, 0.0644, 0.3019], ["H", "4e", 0.2101, 0.6543, 0.9742], ["S", "4e", 0.4052, 0.1455, 0.8869], ["O", "4e", 0.198, 0.0687, 0.9488], ["O", "4e", 0.2278, 0.2455, 0.8185], ["O", "4e", 0.2363, 0.5852, 0.0413], ["O", "4e", 0.3014, 0.6654, 0.4386], ["O", "4e", 0.4717, 0.0963, 0.7157]], "relaxed_in": "r²SCAN", "starting_structure": "a measured one from the Crystallography Open Database"}, "values": {"host_band_gap_eV": 7.38, "stable_charges": [1, 0, -1], "transition_levels": [{"charges": "+1/0", "above_valence_band_eV": 4.98, "below_conduction_band_eV": 2.4}, {"charges": "0/-1", "above_valence_band_eV": 6.63, "below_conduction_band_eV": 0.75}], "formation_energy_with_fermi_level_at_valence_band_top_eV": {"+1": -1.84, "0": 3.14, "-1": 9.78}, "formation_energy_with_fermi_level_in_mid_gap_eV": 1.85, "growth_for_these_energies": {"favours_the_defect": "most", "chemical_potentials_from_elements_at_0_K_eV": {"Zr": -7.65, "Nd": -7.85}, "in_equilibrium_with": ["H₂ gas at 1000 K and 1 bar", "solid Nd₂(SO₄)₃ from the Materials Project", "solid Nd₂(SO₄)₃·8H₂O from the Materials Project", "solid ZrO₂ from the Materials Project"]}, "unpaired_electrons_outside_4f_shells": {"+1": 0, "0": 1, "-1": 0}, "capture_of_a_carrier": {"charge_before": 0, "captures": "hole", "zero_phonon_line_eV": 4.98, "relaxation_energy_eV": 1.21, "mean_phonon_energy_meV": 72, "huang_rhys_factor": null, "classical_barrier_to_nonradiative_capture_eV": 2.94, "emission_peak_if_radiative_eV": 3.77, "emission_width_at_300_K_eV": 0.74}}, "ground_state": {"method": "r²SCAN", "program": "our DFT code", "energy_above_hull_meV_per_atom": 0, "magnetic_order_without_4f_moments": "none"}, "notes_on_the_results": {"notes": ["At a charge of +1, it has 9 O at 2.18 to 2.84 Å and 1 H at 2.64 Å, where Nd had 9 O at 2.39 to 2.76 Å and 1 H at 2.90 Å. At a charge of 0, with one unpaired electron and 93% of the atoms' spin on one Zr, it has 8 O at 2.30 to 2.45 Å and 2 H at 2.78 Å, where Nd had 9 O at 2.39 to 2.76 Å and 2 H at 2.90 to 2.97 Å (of which 1 O is now 3.19 Å away). At a charge of −1, it has 8 O at 2.27 to 2.73 Å and 1 H at 2.78 Å, where Nd had 9 O at 2.39 to 2.76 Å and 1 H at 2.90 Å (of which 1 O is now 3.23 Å away), and lies 0.5 Å off the site.", "At a charge of 0 the defect can capture a hole from the valence-band top, which frees 4.98 eV. The atoms then move, by 4.8 amu^½ Å in mass-weighted distance, and give 1.21 eV to phonons, so the emission peaks at 3.77 eV. Of that relaxation, 0.38 eV is the correction for the cell's size, mostly for the ions' polarisation beyond it. The motion and its forces are only those within the cell. By the forces that set off that motion, the phonons' mean energy is 72 meV, and so the Huang–Rhys factor is 17. That makes the band 0.70 eV wide at half its height in the cold, and 0.74 eV at 300 K. The two states' parabolas cross 2.9 eV up, which is the classical barrier to capture without light. Any error in HSE06's gap passes into these energies. Stiff modes rule the phonons' mean energy, and far softer ones the atoms' motion, so that Huang–Rhys factor can't be trusted. This isn't the light of a transition within Zr's own d or f shells, which wasn't calculated. The hole is taken from its band's edge, though by this method it first traps itself in this crystal, by 1.08 eV, which would lower the zero-phonon line by as much. In our tests in GaN, this method's emission peaks were 0.15 to 0.9 eV too low.", "H₂ and O₂ are taken as no richer than at 1000 K and 1 bar, and all else is at 0 K. With the Fermi level less than 1.84 eV above the valence-band top its energy is below zero, so it would form until it had pushed the Fermi level back.", "By this method, the last electron at a charge of −1 is bound hardly more deeply, if at all, than one that traps itself in the perfect crystal, which gains 0.84 eV with its self-interaction avoided. So it may belong or pass to the host, and that charge may not be stable. Each charge's spin was chosen at a k-point that splits degenerate levels, and in PBEsol unless another came close there, so a higher one may be the true one. Only the nearest neighbours are listed, so longer bonds may be left out. HSE06 often makes so wide a gap too narrow, by a few tenths of an eV or, in the widest, by over 2 eV, so levels may lie further from one edge or both than is given, and one just inside the true gap may be missed. The edges' error also passes into the formation energies of charged states, and of those with a shallow or localised carrier."], "on_the_method": {"known_error": "Twenty donors' levels were 0.15 eV from measured ones on average, but the seven deeper than 0.1 eV were 0.4 off and the worst 1.4; formation energies were 0.5 eV off for Schottky and Frenkel pairs, nearly all in halides, and a like calculation of neutral oxygen vacancies was 0.8 eV off."}}, "run_times": {"this_property": ["Our DFT code, r²SCAN single point (32 atoms, 24 k-points): 28 s on 4 vCPUs (Intel Xeon).", "Our DFT code, HSE06 single point with band energies (32 atoms, 12 k-points, bands at 4 k-points): 2.2 min on 16 vCPUs (Intel Xeon).", "Our DFT code, r²SCAN single point with band energies (32 atoms, 56 k-points, bands at 4 k-points): 10 s on 16 vCPUs (Intel Xeon).", "Our DFT code, r²SCAN DFPT Γ-point phonons, permittivity and Born charges with their ground state (32 atoms, 24 k-points): 18 min on 16 vCPUs (Intel Xeon).", "pydefect, finite-size charge corrections, 12 runs: 2 to 5 s each on 4 vCPUs (AMD EPYC), summing to 35 s.", "Its runs, timed or not, include those on the perfect crystal, and any on an element, but not those behind its hull of competing phases."]}}